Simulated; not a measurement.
{"formula": "Cs2Mg3MoF12", "space_group": "C2/m", "property": "refractive index and optical absorption", "method": {"name": "r²SCAN+U by independent particles, moved to HSE06's gap, without excitons, local fields, phonons or spin–orbit coupling", "program": "dft", "known_error": "We have no test on magnets, and in our tests on 54 other crystals with direct gaps over 1.2 eV, it missed the refractive index measured below the gap by 3% on average."}, "notes": ["In a magnet one shift for all transitions is crude, and those within an ion's own shell, which colour many such crystals, are missing.", "The onsets share the error of HSE06's gap. In our one test on a magnet of a 4d or 5d metal HSE06's gap was about 2 eV wider than the measured one, and in 44 magnetic insulators of 3d metals it missed by 0.7 eV on average.", "Coordinates of k are in the reciprocal axes of the conventional cell.", "The remaining notes are on the crystal's structure and ground state.", "The gap in r²SCAN+U may be too narrow, but a U on Mo or W can also open a gap in a crystal that is really a metal.", "r²SCAN+U can choose the wrong magnetic order, or give one to a crystal that really has none.", "With a U, an order of the d orbitals can distort a crystal far more than it really does."], "caution": "Some of these results are doubtful; see the notes after them.", "structure": {"cell": {"a": 12.708, "b": 7.293, "c": 7.489, "beta": 124.67}, "sites": [["Cs", "4i", 0.3921, 0, 0.6843], ["Mg", "2a", 0, 0, 0], ["Mg", "4e", 0.25, 0.25, 0], ["Mo", "2c", 0, 0, 0.5], ["F", "4i", 0.0747, 0, 0.3266], ["F", "4i", 0.3128, 0, 0.0578], ["F", "8j", 0.1188, 0.1933, 0.0471], ["F", "8j", 0.1253, 0.1908, 0.671]], "relaxed_in": "r²SCAN+U (U = 2.7 eV on Mo)", "starting_structure": "a calculated one from the Alexandria database"}, "values": {"refractive_index_at_long_wavelengths": 1.5, "electronic_permittivity": 2.24, "refractive_index_at_589_nm": 1.51, "refractive_index_at_589_nm_by_polarisation": {"at 19° from c": 1.5, "along b": 1.51, "at 53° from a": 1.52}, "birefringence_at_long_wavelengths": 0.018, "birefringence_at_589_nm": 0.022, "abbe_number": null, "onset_of_direct_absorption_at_1_per_μm_eV": 4.04, "onset_above_band_gap_eV": 1.67, "onset_of_direct_absorption_at_10_per_μm_eV": 6.23, "direct_absorption_at_589_nm_per_μm": 0, "efficiency_of_an_ideal_solar_cell_0.5_μm_thick_by_direct_absorption_percent": 0.2}, "ground_state": {"method": "r²SCAN+U", "program": "dft", "energy_above_hull_meV_per_atom": 36, "magnetic_order": "ferromagnetic", "kind_of_order_is_decided_in_this_method": false}, "notes_on_the_results": {"notes": ["Every transition is moved up by 0.33 eV, which makes the least direct gap 2.37 eV, as in HSE06. That is also its band gap, to within 0.02 eV.", "The transition across r²SCAN+U's least direct gap, at the zone-boundary point k = (1, 0, 0), is forbidden or nearly so: its Kane energy 2|p|²/m is under 0.01 eV. No transition at that point up to 3.0 eV higher has a mean Kane energy of 1 eV.", "Direct absorption that is under 1 per μm, but can still matter in a thick piece, begins at the least direct gap of 2.37 eV.", "Some polarisation reaches 1 per μm at 4.02 eV, but from 4.42 to 4.65 eV none does, and only at 5.85 eV do they all. The first polarisation lies perpendicular to the ab plane and the last at 8° from c, 40° apart. In between, the strongest absorption falls back to 0.11 per μm, at 4.58 eV.", "Up to 9 eV, the mean ε₂, smoothed by 0.1 eV, has peaks of 0.15 at 4.2 eV, 0.73 at 6.3 eV, 0.78 at 8.0 eV and 0.97 at 8.5 eV.", "The mean index rises by 0.0088 from 656 to 486 nm, for an Abbe number of 57.9, which doesn't count, since the crystal absorbs at or near those wavelengths.", "Sunlight (AM1.5G) offers 8.0 mA/cm² above the band gap of 2.36 eV, of which a film 500 nm thick on a mirror, with no reflection at its front, absorbs 0.1. With only the radiative loss of a perfect absorber with that gap, a film's efficiency would be 0.2%.", "A weaker band lies below the main absorption, and the onset at 1 per μm may be either's.", "The remaining notes are on the crystal's structure and ground state.", "The crystal's relaxation began in space group R-3m with 18 atoms in the primitive cell, and didn't keep that symmetry.", "The magnetic order is undecided, since the lowest states are too close to rank with confidence. The spins lie 7.3 Å or more apart and hardly couple, so they would be paramagnetic at all but the lowest temperatures."]}, "run_times": {"this_property": ["HSE06 single point with band energies, 2 runs (18 atoms, 3×3×3 k-mesh, bands at 5 k-points, spin-polarised): 45 to 60 s each on 16 vCPUs (Intel Xeon).", "PBEsol+U single point, 2 runs (18 atoms, 2×2×2 k-mesh, spin-polarised): 11 s each on 4 vCPUs (Intel Xeon).", "PBEsol+U search for the lowest filling of the orbitals (18 atoms, 2×2×2 k-mesh, spin-polarised, light settings): 95 s on 4 vCPUs (Intel Xeon).", "r²SCAN+U single point with independent-particle optics (18 atoms, 144 k-points, 72-point k-mesh for the optics, 138 bands, k·p interpolation between the k-points, spin-polarised): 73 s on 16 vCPUs (Intel Xeon).", "r²SCAN+U single point with independent-particle optics (18 atoms, 144 k-points, 1 k-point for the optics, 32 empty bands, spin-polarised): 44 s on 16 vCPUs (Intel Xeon).", "Together these used 67 vCPU-minutes."]}}